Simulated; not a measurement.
{"material": "amorphous SiO₂/largely crystalline HfO₂ with an oxide layer of 50% Ca and 50% Sn", "family": "dipole layers between amorphous silica and largely crystalline hafnia", "design": {"dopant": "Sn", "codopant": "Ca", "share": 50}, "added_cations_1e14_per_cm2": {"Ca": 3.63, "Sn": 3.63}, "method": "Learned potentials made this structure. NEP89 quenched the two films, and PET-MAD relaxed them, and then, with every mass set to 25 u, melted the middle of the stack at 5000 K, held it at 3200 K for 4.5 ps, cooled it to 1400 K in 9 ps and then to 100 K, and relaxed it. r²SCAN at 500 eV (PAW, Γ point, dipole correction) then relaxed it for up to 12 steps, towards 0.12 eV/Å. Atoms tagged 0 stayed where the potentials put them, and those tagged 2 moved as one body. The undoped stacks' and crystalline oxides' values were calculated beforehand in the DFT code, with the same PAW files. A threshold shift is the vacuum step of a blank, which is the same stack with a layer of HfO₂, less this stack's.", "check_against_measurements": "This method missed its check: for six elements, differences between mean shifts were 0.32 V off, where 0.25 was allowed and predicting no change gives 0.44. That supports a large change's direction, and not its size. The other quantities are unchecked. No measured shift was compared for Ca. No measured shift was compared for Sn.", "limits": "There is no silicon channel, gate metal or fixed charge, and the layer was put at the interface by hand. The potentials have no explicit long-range electrostatics. PET-MAD's energies favour large dipoles more than r²SCAN's do, so it probably exaggerates differences between layers. The slab's free faces can set its gap. The melt's height is fixed by an assumed volume for each oxide, which the added thickness mostly repeats.", "note": "This is one small glass. Its step scatters from glass to glass by 0.6 to 1.2 V, depending on the layer, so only the mean of many is a prediction. A state's shares are as the DFT code divides it among the atoms, and another division would give other shares.", "zero_of_the_shifts": "The blank only adds HfO₂ to HfO₂, which should shift nothing, yet its vacuum step lies 0.26 ± 0.05 V from that of the stack with no layer, for an unknown cause. So the zero of these shifts is unsure by about that much, and those from the blank were mostly more negative than the measured ones.", "threshold_shift_of_all_cells_V": {"mean": -0.522, "standard_error": 0.074, "cells": 123, "mean_from_the_stack_with_no_layer": -0.273}, "r2SCAN": {"vacuum_step_hafnia_less_silica_eV": -1.05, "slab_gap_eV": 2.498, "highest_filled_state_shares": {"O": 0.92, "Si": 0.0, "Hf": 0.01, "Sn": 0.0, "Ca": 0.07}, "lowest_empty_state_shares": {"O": 0.58, "Si": 0.03, "Hf": 0.04, "Sn": 0.32, "Ca": 0.02}, "threshold_shift_V": 0.052, "largest_force_left_eV_per_angstrom": 0.097, "dopants": {"Ca": {"effective_coordination_number": 4.55, "oxygen_bond_angstrom": 2.306, "share_of_its_oxygens_on_Si": 0.12, "share_of_its_oxygens_on_Hf": 0.62}, "Sn": {"effective_coordination_number": 4.66, "oxygen_bond_angstrom": 1.997, "share_of_its_oxygens_on_Si": 0.24, "share_of_its_oxygens_on_Hf": 0.59}}, "Si_O_Si_bridges": 46, "oxygens_on_one_Si": 4, "O_O_bonds": 0}, "structure_from_the_learned_potentials": {"cell_angstrom": [10.5, 10.5, 29.0], "elements": "O O Si Si Si Si O Si O O O Si O O O O O O O O Si Si Si Si O O O O O O O Si O O O O O O Si O Si O O O Si Si Si Si O O Si Si Si O O O Si O O O O O O Si Si Si O O O O O O Hf O O O Hf O Hf O O Hf Hf O Hf O O O O Hf O Hf Hf O O O O O O O O O O O O O O O O Hf O O Hf Hf O Hf O O O O Hf Hf Hf O Hf Hf Hf Hf O O O O O O Hf O O O O Hf Hf O O Hf Sn O O O O O O O Ca Sn O Sn O O Ca Ca O Ca Sn O", "tags": "01000011111001110101001001000010001001101101101111101111101100010011000011211122222122212221112211222121211111121222211212121221121122211211212111111111111111111111", "positions_angstrom": [[1.488, 1.186, 6.905], [3.725, 1.362, 10.0], [5.208, 3.607, 6.249], [2.001, 6.512, 8.47], [0.108, 1.765, 7.6], [2.524, 10.424, 6.679], [0.229, 3.68, 11.047], [7.908, 1.08, 11.625], [3.492, 3.335, 11.762], [3.812, 0.758, 12.542], [7.002, 2.321, 12.115], [10.142, 4.735, 7.9], [2.964, 9.984, 8.198], [10.046, 6.248, 10.977], [5.258, 9.512, 9.752], [7.78, 10.373, 12.71], [0.076, 7.246, 5.106], [9.361, 8.178, 12.613], [6.92, 10.474, 6.118], [4.368, 9.332, 14.222], [5.449, 0.636, 6.452], [6.545, 5.991, 6.391], [4.234, 4.773, 11.506], [3.738, 6.014, 6.114], [5.057, 3.62, 7.866], [6.61, 3.811, 9.916], [7.717, 6.801, 5.635], [5.443, 2.107, 5.772], [2.614, 6.814, 5.282], [1.752, 9.341, 5.748], [2.369, 7.149, 9.894], [5.653, 4.68, 8.929], [9.348, 0.839, 7.091], [1.266, 7.563, 7.474], [7.394, 8.552, 10.87], [9.539, 5.99, 7.079], [3.376, 6.123, 7.699], [3.51, 8.696, 11.781], [9.559, 4.75, 10.722], [9.103, 8.836, 6.221], [3.343, 9.752, 13.033], [0.241, 1.719, 9.205], [10.342, 3.314, 7.119], [9.462, 1.448, 11.5], [6.894, 3.814, 11.51], [9.23, 7.217, 6.035], [3.159, 1.77, 11.467], [7.881, 8.752, 12.423], [4.485, 5.155, 9.949], [9.156, 4.51, 9.17], [0.244, 2.088, 10.78], [4.172, 0.146, 9.077], [2.674, 7.341, 11.473], [8.3, 4.544, 11.718], [10.255, 5.828, 13.619], [1.317, 7.506, 12.273], [10.357, 6.901, 12.443], [7.96, 9.428, 8.315], [1.576, 1.519, 11.461], [7.349, 0.588, 10.202], [6.523, 4.466, 5.823], [3.907, 4.44, 5.686], [3.986, 0.092, 5.932], [6.928, 9.606, 9.667], [1.427, 7.761, 5.857], [8.323, 10.082, 6.889], [5.676, 4.592, 12.258], [3.397, 6.003, 12.089], [5.176, 6.732, 5.924], [1.083, 5.178, 8.51], [6.45, 5.825, 8.042], [5.37, 0.556, 8.071], [7.605, 1.957, 19.798], [3.992, 5.767, 18.092], [7.539, 4.315, 22.072], [0.924, 6.009, 18.078], [5.907, 9.824, 18.46], [0.264, 8.865, 18.954], [7.54, 8.095, 23.451], [0.545, 6.849, 21.869], [4.04, 4.32, 22.081], [5.79, 5.431, 22.355], [4.038, 8.098, 23.457], [9.26, 0.535, 20.059], [5.79, 0.187, 22.363], [0.54, 4.319, 22.081], [9.289, 1.55, 23.844], [9.28, 3.098, 20.138], [2.289, 1.554, 23.851], [4.039, 2.85, 23.475], [5.79, 1.552, 23.841], [9.341, 10.052, 18.036], [7.363, 7.059, 19.658], [2.525, 9.331, 16.773], [2.29, 9.247, 23.888], [2.29, 3.999, 23.894], [5.721, 2.98, 19.85], [0.772, 0.807, 18.147], [9.286, 3.995, 23.893], [0.542, 9.573, 22.071], [4.032, 1.601, 21.888], [1.658, 4.293, 15.989], [2.288, 6.804, 23.834], [5.85, 8.919, 16.584], [7.538, 1.597, 21.886], [2.296, 3.016, 19.946], [1.853, 9.72, 13.566], [5.779, 5.649, 20.229], [9.279, 6.287, 20.013], [5.74, 4.334, 18.274], [6.099, 3.791, 16.299], [4.028, 6.849, 21.87], [7.586, 2.329, 16.353], [0.542, 8.097, 23.456], [5.792, 9.243, 23.883], [2.29, 0.193, 22.369], [7.54, 9.57, 22.065], [2.262, 0.49, 20.295], [0.534, 3.349, 18.166], [4.038, 9.574, 22.071], [2.275, 4.427, 18.415], [0.54, 2.85, 23.476], [4.019, 1.848, 19.739], [9.291, 6.8, 23.823], [0.436, 2.015, 19.819], [9.29, 5.43, 22.355], [2.289, 5.437, 22.36], [4.063, 6.832, 19.8], [5.872, 0.454, 20.266], [5.793, 3.996, 23.894], [9.15, 3.304, 15.568], [7.581, 3.304, 18.216], [5.788, 6.802, 23.822], [0.541, 1.602, 21.888], [7.54, 2.848, 23.472], [2.606, 8.167, 19.558], [1.146, 1.048, 15.308], [9.288, 9.24, 23.881], [9.191, 6.046, 16.327], [0.7, 7.09, 19.702], [9.291, 0.187, 22.364], [5.529, 8.173, 19.577], [7.538, 6.843, 21.867], [0.298, 2.409, 16.323], [6.213, 9.717, 14.811], [7.859, 8.776, 18.734], [7.216, 0.777, 18.047], [9.86, 9.255, 16.285], [9.246, 1.297, 16.964], [3.919, 3.207, 17.986], [2.297, 5.653, 20.216], [6.635, 1.062, 15.125], [4.087, 4.086, 15.286], [1.098, 9.516, 15.382], [7.046, 5.965, 18.039], [2.151, 9.887, 18.604], [7.022, 8.223, 13.726], [4.078, 0.284, 18.411], [7.062, 6.112, 15.569], [3.794, 7.615, 15.928], [1.583, 7.459, 15.251], [9.248, 4.826, 18.212], [0.429, 5.91, 15.534], [4.907, 5.986, 15.135]]}, "structure_after_r2SCAN": {"cell_angstrom": [10.5, 10.5, 29.0], "elements": "O O Si Si Si Si O Si O O O Si O O O O O O O O Si Si Si Si O O O O O O O Si O O O O O O Si O Si O O O Si Si Si Si O O Si Si Si O O O Si O O O O O O Si Si Si O O O O O O Hf O O O Hf O Hf O O Hf Hf O Hf O O O O Hf O Hf Hf O O O O O O O O O O O O O O O O Hf O O Hf Hf O Hf O O O O Hf Hf Hf O Hf Hf Hf Hf O O O O O O Hf O O O O Hf Hf O O Hf Sn O O O O O O O Ca Sn O Sn O O Ca Ca O Ca Sn O", "tags": "01000011111001110101001001000010001001101101101111101111101100010011000011211122222122212221112211222121211111121222211212121221121122211211212111111111111111111111", "positions_angstrom": [[1.488, 1.186, 6.905], [3.717, 1.388, 9.964], [5.208, 3.607, 6.249], [2.001, 6.512, 8.47], [0.108, 1.765, 7.6], [2.524, 10.424, 6.679], [0.207, 3.739, 11.032], [7.896, 1.125, 11.62], [3.485, 3.412, 11.68], [3.793, 0.848, 12.507], [6.977, 2.359, 12.11], [10.142, 4.735, 7.9], [2.964, 9.984, 8.198], [9.995, 6.31, 10.955], [5.254, 9.527, 9.762], [7.778, 10.424, 12.704], [0.076, 7.246, 5.106], [9.264, 8.164, 12.686], [6.92, 10.474, 6.118], [4.231, 9.445, 14.192], [5.449, 0.636, 6.452], [6.545, 5.991, 6.391], [4.223, 4.856, 11.478], [3.738, 6.014, 6.114], [5.057, 3.62, 7.866], [6.592, 3.811, 9.922], [7.717, 6.801, 5.635], [5.443, 2.107, 5.772], [2.614, 6.814, 5.282], [1.752, 9.341, 5.748], [2.351, 7.182, 9.878], [5.653, 4.68, 8.929], [9.348, 0.839, 7.091], [1.266, 7.563, 7.474], [7.376, 8.584, 10.883], [9.539, 5.99, 7.079], [3.376, 6.123, 7.699], [3.425, 8.803, 11.745], [9.53, 4.802, 10.713], [9.103, 8.836, 6.221], [3.234, 9.87, 12.989], [0.222, 1.745, 9.203], [10.342, 3.314, 7.119], [9.445, 1.51, 11.498], [6.871, 3.853, 11.515], [9.23, 7.217, 6.035], [3.152, 1.844, 11.416], [7.816, 8.802, 12.448], [4.502, 5.223, 9.927], [9.139, 4.536, 9.161], [0.224, 2.146, 10.772], [4.172, 0.146, 9.077], [2.628, 7.42, 11.456], [8.273, 4.593, 11.712], [10.309, 5.851, 13.572], [1.255, 7.612, 12.222], [10.32, 6.953, 12.424], [7.96, 9.428, 8.315], [1.571, 1.598, 11.431], [7.346, 0.615, 10.196], [6.523, 4.466, 5.823], [3.907, 4.44, 5.686], [3.986, 0.092, 5.932], [6.928, 9.63, 9.669], [1.427, 7.761, 5.857], [8.323, 10.082, 6.889], [5.66, 4.666, 12.246], [3.369, 6.081, 12.058], [5.176, 6.732, 5.924], [1.083, 5.178, 8.51], [6.45, 5.825, 8.042], [5.37, 0.556, 8.071], [7.387, 2.307, 19.664], [3.762, 6.116, 17.972], [7.318, 4.724, 21.953], [0.692, 6.36, 17.925], [5.685, 10.155, 18.379], [0.048, 9.214, 18.833], [7.319, 8.505, 23.332], [0.323, 7.258, 21.75], [3.818, 4.73, 21.962], [5.569, 5.84, 22.236], [3.816, 8.508, 23.338], [9.05, 0.897, 19.949], [5.569, 0.596, 22.244], [0.318, 4.729, 21.962], [9.068, 1.959, 23.724], [9.052, 3.457, 20.0], [2.067, 1.964, 23.732], [3.818, 3.26, 23.356], [5.568, 1.961, 23.722], [9.123, 10.405, 17.94], [7.137, 7.405, 19.534], [2.306, 9.682, 16.639], [2.068, 9.656, 23.769], [2.068, 4.408, 23.775], [5.495, 3.344, 19.73], [0.607, 1.142, 18.02], [9.065, 4.404, 23.774], [0.321, 9.983, 21.952], [3.811, 2.011, 21.769], [1.482, 4.573, 15.941], [2.067, 7.214, 23.715], [5.612, 9.16, 16.561], [7.317, 2.006, 21.767], [2.08, 3.38, 19.83], [1.733, 9.923, 13.478], [5.552, 6.003, 20.109], [9.061, 6.64, 19.901], [5.524, 4.661, 18.145], [5.879, 4.038, 16.158], [3.806, 7.259, 21.752], [7.36, 2.584, 16.229], [0.32, 8.506, 23.337], [5.57, 9.652, 23.764], [2.068, 0.602, 22.25], [7.318, 9.979, 21.946], [2.054, 0.853, 20.173], [0.315, 3.694, 18.048], [3.816, 9.983, 21.952], [2.047, 4.759, 18.292], [0.318, 3.259, 23.356], [3.799, 2.205, 19.619], [9.069, 7.209, 23.704], [0.214, 2.366, 19.682], [9.068, 5.84, 22.236], [2.068, 5.846, 22.241], [3.842, 7.172, 19.688], [5.652, 0.83, 20.149], [5.571, 4.406, 23.775], [8.904, 3.461, 15.321], [7.333, 3.637, 18.08], [5.566, 7.212, 23.702], [0.32, 2.011, 21.769], [7.318, 3.257, 23.352], [2.397, 8.511, 19.399], [0.838, 1.331, 15.141], [9.067, 9.649, 23.762], [8.944, 6.216, 16.185], [0.475, 7.439, 19.567], [9.07, 0.596, 22.245], [5.309, 8.519, 19.498], [7.316, 7.252, 21.748], [0.064, 2.726, 16.177], [6.059, 9.857, 14.78], [7.644, 9.134, 18.654], [6.977, 1.097, 17.919], [9.598, 9.668, 16.155], [9.05, 1.78, 17.097], [3.695, 3.546, 17.857], [2.06, 6.025, 20.088], [6.534, 1.194, 15.029], [3.825, 4.348, 15.232], [0.872, 9.817, 15.265], [6.82, 6.298, 17.922], [1.961, 10.237, 18.478], [6.881, 8.338, 13.722], [3.866, 0.628, 18.294], [6.809, 6.303, 15.433], [3.55, 7.851, 15.954], [1.308, 7.768, 15.199], [9.008, 5.122, 18.161], [0.237, 6.181, 15.526], [4.642, 6.246, 15.095]]}, "run_times": ["melt and quench of 2 cells with the learned potential PET-MAD, 64 runs (164 atoms): 2,916 to 5,098 s each on 4 vCPUs (AMD EPYC, Intel Xeon).", "r²SCAN relaxation, 128 runs (164 atoms): 119 to 1,020 s each on 16 vCPUs (AMD EPYC, Intel Xeon).", "HSE06 single point, 2 runs (164 atoms): 821 to 843 s each on 16 vCPUs (Intel Xeon)."]}